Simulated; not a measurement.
{"formula": "TlCaCeBr6", "space_group": "P-31c", "property": "magnetic ordering temperature, exchange couplings and magnons", "method": {"name": "r²SCAN+U (U = 1 eV on Ce) fit to collinear orders' energies, with a classical Monte Carlo", "program": "The DFT code and UppASD 6.0.2", "known_error": "Our tests had too few crystals with such spins to give its error."}, "notes": ["These values belong to the calculated collinear order, which may well not be the real one, and another order would have others.", "The couplings are from the energies of collinear orders, with the relaxed crystal held. 9 runs were made, in cells of up to 36 atoms. The k-meshes have 9 to 18 points.", "The remaining notes are on the crystal's structure and ground state.", "In our tests on UO₂, CeO₂ and CeF₃, the gap in r²SCAN+U was about 1 to 3 eV too narrow (against the measured gaps in Chen and Kaltsoyannis, J. Phys. Chem. C 126, 11426, 2022; Lukens et al., Chemical Science, 2023; and Itoh et al., Journal of Luminescence, 2009).", "r²SCAN+U can choose the wrong magnetic order, or give one to a crystal that really has none."], "caution": "Some of these results are doubtful; see the notes after them.", "values": {"curie_temperature_K": null}, "structure": {"cell": {"a": 7.563, "c": 14.025}, "sites": [["Tl", "2b", 0, 0, 0], ["Ca", "2c", "1/3", "2/3", 0.25], ["Ce", "2d", "2/3", "1/3", 0.25], ["Br", "12i", 0.0027, 0.3686, 0.1324]], "relaxed_in": "r²SCAN+U (U = 1 eV on Ce)", "starting_structure": "a calculated one from the Alexandria database"}, "ground_state": {"method": "r²SCAN+U", "program": "dft", "energy_above_hull_meV_per_atom": 25, "magnetic_order": "ferromagnetic", "kind_of_order_is_decided_in_this_method": false}, "notes_on_the_results": {"notes": ["The fit is too poor for any of the figures below to be given as a value. Such a misfit comes from couplings of more than two spins, from orbitals that are filled differently in different orders, or from longer couplings than could be fitted.", "They are fitted to E = −Σ J e·e over pairs of unit vectors, so a positive J favours parallel spins. There are 2 couplings, out to 8.3 Å, which take in those of longer bonds. Of the couplings, 1 is too small to tell from none, and taken as none. The fit misses the energies by 0.00 meV per spin, where those energies span 0.00 meV per spin. The spins are Ce 1.0 μB, by the orders' net moments. Spin–orbit coupling is left out, and the functional describes the f moments of Ce badly, so what follows may be far from the truth.", "No coupling reaches 0.01 meV, so its spins are as good as free, and there are no values.", "The remaining notes are on the crystal's structure and ground state.", "The magnetic order is undecided, since the lowest states are too close to rank with confidence. The spins lie 7.6 Å or more apart and hardly couple, so they would be paramagnetic at all but the lowest temperatures."]}, "run_times": {"this_property": ["r²SCAN+U single point, 2 runs (18 atoms, 18 k-points, spin-polarised): 71 to 88 s each on 4 vCPUs (Intel Xeon).", "r²SCAN+U single point, 7 runs (36 atoms, spin-polarised): from 31 s to 74 s (both of those: 9 k-points) on 16 vCPUs (Intel Xeon), summing to 6.2 min.", "Together these used 1.8 vCPU-hours."]}}